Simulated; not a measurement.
{"formula": "CaPt4Zn4", "space_group": "P4_2/nmc", "property": "Bader charges", "method": {"name": "r²SCAN, with Bader's analysis of the density", "program": "our DFT code", "known_error": "In our tests on over 100 crystals, our DFT code's and VASP's mean charges of an element differed by 0.01 e in the median, and by about 0.3 e at most, in perchlorates, where our DFT code's match a calculation with all the electrons."}, "notes": ["A Bader charge is not an oxidation state: in a salt it's usually smaller, and in an alloy it also counts how the atoms share the space.", "Our own script averages the atoms' charges, and gives any maximum of the density on a bond between two like atoms of a non-metal or metalloid to those atoms.", "Electrons between the atoms, as in an electride, count as an atom's unless the density has a maximum there.", "The values leave out spin–orbit coupling."], "values": {"mean_charges_e": {"Ca": 1.5, "Pt": -0.82, "Zn": 0.44}, "mean_basin_volumes_Å3": {"Ca": 14.2, "Pt": 21.8, "Zn": 13.1}}, "structure": {"origin_choice": 2, "cell": {"a": 5.875, "c": 8.929}, "sites": [["Ca", "2a", 0.75, 0.25, 0.75], ["Pt", "8g", 0.25, 0.0228, 0.6564], ["Zn", "8g", 0.25, 0.0373, 0.9525]], "relaxed_in": "r²SCAN", "starting_structure": "a calculated one from the Alexandria database"}, "ground_state": {"method": "r²SCAN", "program": "our DFT code", "energy_above_hull_meV_per_atom": 100, "magnetic_order": "none"}, "run_times": {"this_property": ["Our DFT code, r²SCAN single point with Bader charges (18 atoms, 294 k-points): 55 s on 4 vCPUs (Intel Xeon)."]}}